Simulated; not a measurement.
{"series": "Core levels of the products of the adsorption of the hydrides of C, N, O and F on α-cristobalite SiO₂(101) with 4.9 OCH₃ per nm²", "what_changes": "the element", "about": "These values are gathered from the members' own records, and the series may have further members that aren't given here. A pair of members is compared in the methods that have both. The methods disagree on it if two put it in opposite orders, each by more than any stated margin, and it's otherwise too close to tell if one is within that margin. Signs are counted likewise. A percentage is null where the mean size is within the margin. Agreement between methods doesn't show that they're right.", "quantities": [{"quantity": "shift of the named atom's line from the free molecule's, in eV", "methods_and_checks": ["Plane-wave PAW DFT in VASP 6.6.1, as the difference of total energies with and without a core hole, corrected on a surface for the hole's periodic images. Each functional takes the same structure, which r²SCAN+rVV10 in our DFT code relaxed, mostly from a learned potential's proposal. Each element's binding energies are tied to one measured line, so the functionals' agreement on their size shows little, and it's their changes between members that test them. The runs have a frozen core, and on our test molecules r²SCAN's 2p shifts of Al, Si, P and S were on average 6 to 7% larger than all-electron PySCF's, by up to 0.6 eV, and some metals' were off by as large a share or more. A small shift whose initial- and final-state parts nearly cancel can be off by a larger one. A member with unlike atoms of an element gives the sort that its note names. Unless the quantity names an element, that atom can be of another element from one member to the next, as the one that binds comes first. Outside metals each face has its own zero, its vacuum level, so a change of binding energy between faces includes that of their potentials, and spectra wouldn't show it as it stands. Members can differ in their site and coverage, and their own records have the known errors."], "members": [{"member": "NH3", "note": "1s of N in NH2, bonded to 2 H, and to C of the surface; counted from free NH3's N bonded to 3 H; its sort is unchecked against measurements", "r²SCAN": -1.11, "HSE06": -1.1, "PBEsol": -1.08}, {"member": "H2O", "note": "1s of O in OH, bonded to H, and to C of the surface; counted from free H2O's O bonded to 2 H; its sort is unchecked against measurements", "r²SCAN": -2.2, "HSE06": -2.22, "PBEsol": -2.15}], "agreement": {"margin": 0.1, "all methods": {"on_each_member's_sign": {"agree": 2, "disagree": 0}, "on_each_pair's_order": {"agree": 1, "disagree": 0}}, "HSE06 against r²SCAN": {"on_each_member's_sign": {"agree": 2, "disagree": 0}, "on_each_pair's_order": {"agree": 1, "disagree": 0}, "mean_difference": -0.005, "mean_absolute_difference_as_percent_of_the_mean_size": 0.9, "mean_absolute_difference_in_changes_between_members_as_percent_of_their_mean_size": 2.8}, "PBEsol against r²SCAN": {"on_each_member's_sign": {"agree": 2, "disagree": 0}, "on_each_pair's_order": {"agree": 1, "disagree": 0}, "mean_difference": 0.04, "mean_absolute_difference_as_percent_of_the_mean_size": 2.4, "mean_absolute_difference_in_changes_between_members_as_percent_of_their_mean_size": 1.8}}}, {"quantity": "shift from the substrate's own line, of a surface atom that the species has changed, in eV", "methods_and_checks": ["Plane-wave PAW DFT in VASP 6.6.1, as the difference of total energies with and without a core hole, corrected on a surface for the hole's periodic images. Each functional takes the same structure, which r²SCAN+rVV10 in our DFT code relaxed, mostly from a learned potential's proposal. Each element's binding energies are tied to one measured line, so the functionals' agreement on their size shows little, and it's their changes between members that test them. The runs have a frozen core, and on our test molecules r²SCAN's 2p shifts of Al, Si, P and S were on average 6 to 7% larger than all-electron PySCF's, by up to 0.6 eV, and some metals' were off by as large a share or more. A small shift whose initial- and final-state parts nearly cancel can be off by a larger one. A member with unlike atoms of an element gives the sort that its note names. Unless the quantity names an element, that atom can be of another element from one member to the next, as the one that binds comes first. Outside metals each face has its own zero, its vacuum level, so a change of binding energy between faces includes that of their potentials, and spectra wouldn't show it as it stands. Members can differ in their site and coverage, and their own records have the known errors."], "members": [{"member": "NH3", "note": "1s of surface O bonded to H and Si; its sort is unchecked against measurements", "r²SCAN": -0.81, "HSE06": -0.8, "PBEsol": -0.82}, {"member": "H2O", "note": "1s of surface O bonded to H and Si; its sort is unchecked against measurements", "r²SCAN": -0.23, "HSE06": -0.21, "PBEsol": -0.26}], "agreement": {"margin": 0.1, "all methods": {"on_each_member's_sign": {"agree": 2, "disagree": 0}, "on_each_pair's_order": {"agree": 1, "disagree": 0}}, "HSE06 against r²SCAN": {"on_each_member's_sign": {"agree": 2, "disagree": 0}, "on_each_pair's_order": {"agree": 1, "disagree": 0}, "mean_difference": 0.015, "mean_absolute_difference_as_percent_of_the_mean_size": 2.9, "mean_absolute_difference_in_changes_between_members_as_percent_of_their_mean_size": 1.7}, "PBEsol against r²SCAN": {"on_each_member's_sign": {"agree": 2, "disagree": 0}, "on_each_pair's_order": {"agree": 1, "disagree": 0}, "mean_difference": -0.02, "mean_absolute_difference_as_percent_of_the_mean_size": 3.8, "mean_absolute_difference_in_changes_between_members_as_percent_of_their_mean_size": 3.4}}}]}